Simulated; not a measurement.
{"material": "amorphous Ga₀.₅La₀.₅O₁.₀₉N₀.₂₇ on 4H-SiC", "family": "amorphous insulators on GaN and silicon carbide", "design": {"channel": "4H-SiC", "host": "Ga", "guest": "La", "share": 0.5, "nitrogen": 0.2}, "what": "one cell of amorphous Ga₀.₅La₀.₅O₁.₀₉N₀.₂₇", "formula": "Ga22La22N12O48", "method": "Quenched from the melt with the learned potential PET-MAD, which also gave the vibrations, and relaxed with its cell in r²SCAN (our DFT code). The gap with vibrations is from one snapshot, so its difference from the gap at rest is noisy. A gap is at Γ. It passes over one filled level for every 20 anions, and up to as many empty ones that are spread over fewer than ten atoms. The optical permittivity is from r²SCAN in VASP.", "check_against_measurements": {"summary": "Barriers for holes were compared with 18 photoemission values from three groups, mostly of simple oxides on GaN. A change of insulator within one group's values was 0.63 eV off, against 1.03 eV for predicting no change, but among the metal oxides alone it was hardly better than predicting no change. Barriers for electrons failed the same check (1.6 eV off, no better than no change), and oxynitrides, the interface's own dipole and the other properties are unchecked.", "properties": {"barrier for holes": {"bar": "missed, with an error in a change of 0.63 eV, where 0.5 was allowed and predicting no change gives 1.03", "least_change_taken_as_resolved": "0.65 eV"}}, "failed": {"barrier for electrons": "an error in a change of 1.63 eV, against a bar of 0.50 and 1.60 for predicting no change"}}, "known_limit": "Against 12 measured cases on GaN and SiC, ten of this method's conduction edges were within about 0.8 eV, as often high as low. MgO's was about 3 eV too low, and that of an oxide of Al and Ti 1.5 eV too high. So a change in the barrier for electrons between insulators was no better than predicting none.", "caveats": ["By our own rule, a cell is partly crystallised if its cations' strongest Bragg peak is over half a perfect crystal's. Glassy ones have 0.15 to 0.4 of it, and some lie between.", "The hybrid's gaps of these glasses can miss those of real films by about 2 eV either way. Silica's is 9.9 eV against a measured 8.9 (Afanas'ev and Stesmans, 2000), and MgO's barriers on GaN are 2.3 eV for holes and 0.1 for electrons, against a measured 1.2 and 2.8 (Supardan and colleagues, 2019)."], "quench_ps": 14.4, "partly_crystallised": false, "density_g_cm3": 5.878, "optical_permittivity_zz": 4.243, "gap_ev": {"r2scan": 2.979, "hse06": 3.863, "dielectric_dependent_pbe0": 4.472, "dielectric_dependent_pbe0_with_vibrations": 4.251}, "cations": {"Ga": {"anions_around": 4.0, "median_bond_angstrom": 1.888}, "La": {"anions_around": 6.727, "median_bond_angstrom": 2.516}}, "largest_force_left_ev_angstrom": 0.042, "structure_from_learned_potential": {"lattice_angstrom": [[11.616, 0.0, 0.0], [0.0, 11.616, 0.0], [0.0, 0.0, 11.616]], "sites_fractional": [["O", 0.0904, 0.9269, 0.844], ["Ga", 0.1665, 0.031, 0.1208], ["Ga", 0.7912, 0.4442, 0.4015], ["Ga", 0.1345, 0.4793, 0.0481], ["O", 0.5673, 0.7367, 0.221], ["O", 0.243, 0.7152, 0.8093], ["La", 0.4641, 0.9186, 0.5884], ["Ga", 0.698, 0.2428, 0.1993], ["Ga", 0.0808, 0.4968, 0.5452], ["La", 0.3029, 0.8967, 0.8932], ["O", 0.8006, 0.5783, 0.3088], ["N", 0.67, 0.9383, 0.0201], ["Ga", 0.221, 0.3847, 0.2997], ["La", 0.5521, 0.6162, 0.463], ["O", 0.4218, 0.0987, 0.9201], ["O", 0.434, 0.8532, 0.0491], ["O", 0.9214, 0.8536, 0.608], ["O", 0.6523, 0.7417, 0.5879], ["Ga", 0.2145, 0.1085, 0.662], ["O", 0.7407, 0.7039, 0.8224], ["La", 0.006, 0.2358, 0.4905], ["Ga", 0.5577, 0.1726, 0.5137], ["O", 0.8913, 0.9318, 0.1515], ["O", 0.9859, 0.4305, 0.0917], ["N", 0.2503, 0.4347, 0.1498], ["La", 0.0222, 0.1172, 0.8508], ["O", 0.8152, 0.6883, 0.0527], ["La", 0.6546, 0.3962, 0.6862], ["O", 0.43, 0.0873, 0.4873], ["Ga", 0.5047, 0.1937, 0.8232], ["N", 0.3042, 0.6894, 0.2153], ["O", 0.0619, 0.7232, 0.2737], ["La", 0.2819, 0.0727, 0.3612], ["N", 0.1738, 0.4713, 0.8923], ["La", 0.5925, 0.7282, 0.9966], ["N", 0.0546, 0.3764, 0.6502], ["O", 0.0748, 0.325, 0.3118], ["Ga", 0.1684, 0.376, 0.7619], ["O", 0.2144, 0.1998, 0.5303], ["La", 0.1144, 0.8508, 0.6605], ["N", 0.5502, 0.3004, 0.1486], ["La", 0.8259, 0.0214, 0.6335], ["La", 0.9788, 0.2325, 0.1652], ["O", 0.9462, 0.4592, 0.4549], ["La", 0.8566, 0.5334, 0.934], ["O", 0.8323, 0.4907, 0.7331], ["Ga", 0.6942, 0.0008, 0.876], ["O", 0.4042, 0.7445, 0.508], ["O", 0.9854, 0.6807, 0.8201], ["Ga", 0.553, 0.4103, 0.0147], ["O", 0.4485, 0.5009, 0.306], ["N", 0.4691, 0.551, 0.0241], ["La", 0.3607, 0.3492, 0.5437], ["N", 0.2954, 0.9731, 0.6912], ["O", 0.6619, 0.1609, 0.8484], ["O", 0.2764, 0.4569, 0.6776], ["O", 0.4568, 0.3368, 0.8838], ["O", 0.2019, 0.4856, 0.4307], ["O", 0.6364, 0.9393, 0.7382], ["Ga", 0.4208, 0.8002, 0.2042], ["O", 0.4986, 0.5037, 0.6295], ["O", 0.7889, 0.8772, 0.3835], ["O", 0.1121, 0.1575, 0.0281], ["O", 0.7128, 0.5024, 0.5223], ["O", 0.0997, 0.6426, 0.0373], ["Ga", 0.9095, 0.3536, 0.712], ["La", 0.7587, 0.7595, 0.2316], ["Ga", 0.769, 0.0293, 0.1142], ["La", 0.2998, 0.2549, 0.9966], ["N", 0.799, 0.1895, 0.0726], ["O", 0.1677, 0.8964, 0.4487], ["Ga", 0.4845, 0.3458, 0.2899], ["La", 0.8538, 0.6661, 0.6305], ["O", 0.3072, 0.1102, 0.1432], ["Ga", 0.1256, 0.6286, 0.8679], ["O", 0.0457, 0.0831, 0.6509], ["Ga", 0.7587, 0.2653, 0.9364], ["O", 0.8041, 0.3243, 0.2974], ["O", 0.8539, 0.0004, 0.845], ["O", 0.5138, 0.2309, 0.664], ["Ga", 0.3764, 0.55, 0.1594], ["La", 0.3891, 0.562, 0.806], ["O", 0.5567, 0.3106, 0.4355], ["Ga", 0.7435, 0.0301, 0.3779], ["N", 0.6906, 0.4117, 0.9282], ["La", 0.9929, 0.9166, 0.3447], ["O", 0.8246, 0.2566, 0.619], ["O", 0.4113, 0.9367, 0.2823], ["O", 0.0923, 0.0739, 0.2596], ["O", 0.6615, 0.0561, 0.515], ["La", 0.9901, 0.5352, 0.2684], ["O", 0.8916, 0.0802, 0.4302], ["O", 0.49, 0.7491, 0.8116], ["O", 0.9038, 0.2902, 0.86], ["Ga", 0.6297, 0.7761, 0.7396], ["La", 0.5019, 0.0387, 0.1219], ["Ga", 0.1681, 0.7481, 0.1457], ["N", 0.6765, 0.0831, 0.2458], ["N", 0.1501, 0.8845, 0.0656], ["O", 0.3393, 0.2855, 0.339], ["La", 0.9458, 0.8388, 0.9648], ["O", 0.074, 0.6531, 0.5606], ["O", 0.2103, 0.2205, 0.7929], ["La", 0.2342, 0.7054, 0.4187]]}, "structure_after_r2scan": {"lattice_angstrom": [[12.086, 0.088, 0.011], [0.088, 11.195, 0.203], [0.011, 0.203, 11.542]], "sites_fractional": [["O", 0.0896, 0.943, 0.8547], ["Ga", 0.1656, 0.042, 0.1272], ["Ga", 0.7937, 0.4473, 0.3945], ["Ga", 0.1345, 0.4669, 0.0508], ["O", 0.5629, 0.7286, 0.23], ["O", 0.2466, 0.7197, 0.8182], ["La", 0.4527, 0.8952, 0.6214], ["Ga", 0.6942, 0.2486, 0.1969], ["Ga", 0.0762, 0.4966, 0.5335], ["La", 0.2875, 0.9111, 0.9062], ["O", 0.796, 0.6103, 0.334], ["N", 0.6737, 0.9328, 0.032], ["Ga", 0.2124, 0.3756, 0.3005], ["La", 0.5506, 0.615, 0.4446], ["O", 0.4251, 0.0949, 0.9156], ["O", 0.4313, 0.8535, 0.0492], ["O", 0.921, 0.8565, 0.5966], ["O", 0.6619, 0.725, 0.5925], ["Ga", 0.2096, 0.1032, 0.6671], ["O", 0.7322, 0.7072, 0.8655], ["La", 0.0141, 0.2306, 0.4924], ["Ga", 0.5557, 0.1546, 0.5142], ["O", 0.8956, 0.9485, 0.157], ["O", 0.9887, 0.4254, 0.08], ["N", 0.2511, 0.4241, 0.1497], ["La", 0.0148, 0.1382, 0.8496], ["O", 0.8627, 0.6728, 0.0907], ["La", 0.6525, 0.3974, 0.6821], ["O", 0.4335, 0.0649, 0.5019], ["Ga", 0.5099, 0.1917, 0.8218], ["N", 0.3074, 0.688, 0.2228], ["O", 0.0715, 0.7196, 0.2809], ["La", 0.2876, 0.0592, 0.3721], ["N", 0.1807, 0.4634, 0.8946], ["La", 0.5731, 0.7216, 0.9968], ["N", 0.0517, 0.3781, 0.6504], ["O", 0.0668, 0.3302, 0.3097], ["Ga", 0.1668, 0.3803, 0.7566], ["O", 0.2168, 0.1961, 0.532], ["La", 0.101, 0.8452, 0.6732], ["N", 0.5464, 0.2943, 0.1443], ["La", 0.8258, 0.0279, 0.6403], ["La", 0.9691, 0.2289, 0.1736], ["O", 0.9393, 0.4716, 0.4518], ["La", 0.8522, 0.5474, 0.9137], ["O", 0.8276, 0.516, 0.7041], ["Ga", 0.7038, 0.9947, 0.8833], ["O", 0.4064, 0.7357, 0.5103], ["O", 0.0007, 0.691, 0.8363], ["Ga", 0.5474, 0.4105, 0.009], ["O", 0.4431, 0.4933, 0.3071], ["N", 0.4559, 0.5491, 0.0223], ["La", 0.3643, 0.3448, 0.5408], ["N", 0.2849, 0.9607, 0.6981], ["O", 0.6619, 0.1628, 0.8528], ["O", 0.2756, 0.4573, 0.6723], ["O", 0.4581, 0.3398, 0.8757], ["O", 0.2012, 0.4744, 0.4333], ["O", 0.6551, 0.9329, 0.744], ["Ga", 0.4217, 0.7973, 0.208], ["O", 0.496, 0.4952, 0.6231], ["O", 0.7999, 0.8651, 0.3854], ["O", 0.1027, 0.1659, 0.0302], ["O", 0.6963, 0.482, 0.5045], ["O", 0.1135, 0.6394, 0.0486], ["Ga", 0.9048, 0.3728, 0.6976], ["La", 0.7473, 0.7831, 0.2177], ["Ga", 0.7686, 0.038, 0.1127], ["La", 0.2988, 0.2609, 0.9872], ["N", 0.7954, 0.2012, 0.0711], ["O", 0.1694, 0.8923, 0.4525], ["Ga", 0.475, 0.3329, 0.2851], ["La", 0.848, 0.6735, 0.5468], ["O", 0.3064, 0.1085, 0.1308], ["Ga", 0.1352, 0.6286, 0.8793], ["O", 0.0468, 0.0804, 0.6523], ["Ga", 0.7532, 0.2775, 0.9326], ["O", 0.7996, 0.3428, 0.2781], ["O", 0.8576, 0.0071, 0.8554], ["O", 0.5202, 0.224, 0.6613], ["Ga", 0.3682, 0.5434, 0.1603], ["La", 0.3898, 0.5595, 0.7957], ["O", 0.5454, 0.2927, 0.4264], ["Ga", 0.7529, 0.0278, 0.3796], ["N", 0.6806, 0.4275, 0.9225], ["La", 0.0001, 0.9138, 0.3507], ["O", 0.8359, 0.2544, 0.6177], ["O", 0.4189, 0.94, 0.2786], ["O", 0.1023, 0.077, 0.271], ["O", 0.6739, 0.0541, 0.5153], ["La", 0.9654, 0.5569, 0.2335], ["O", 0.8941, 0.0868, 0.4201], ["O", 0.5029, 0.7419, 0.7972], ["O", 0.8895, 0.3142, 0.8524], ["Ga", 0.6508, 0.7644, 0.7435], ["La", 0.5034, 0.0447, 0.1201], ["Ga", 0.1756, 0.7467, 0.1554], ["N", 0.6796, 0.081, 0.2478], ["N", 0.1488, 0.8896, 0.0769], ["O", 0.3339, 0.2741, 0.3387], ["La", 0.9655, 0.844, 0.9826], ["O", 0.0727, 0.6571, 0.5539], ["O", 0.2069, 0.2161, 0.7939], ["La", 0.2363, 0.6965, 0.4265]]}, "run_times": ["r²SCAN and HSE06 on the channel's crystal in our DFT code (8 atoms): 8 s on 16 vCPUs (Intel Xeon).", "melt, quench and vibrations of the glass with PET-MAD, 6 runs (104 atoms): 1,537 to 4,148 s each on 4 vCPUs (AMD EPYC).", "r²SCAN relaxation of the glass in our DFT code, 6 runs (104 atoms): 262 to 788 s each on 16 vCPUs (Intel Xeon).", "levels of the glass in our DFT code, once with HSE06 and twice with dielectric-dependent PBE0, 6 runs (104 atoms): 551 to 705 s each on 16 vCPUs (Intel Xeon).", "melt and quench of the insulator on the channel with PET-MAD, 10 runs (278 atoms): 1,069 to 2,446 s each on 16 vCPUs (AMD EPYC).", "r²SCAN relaxation of the stack in our DFT code, 10 runs (374 atoms): 213 to 881 s each on 16 vCPUs (Intel Xeon)."]}